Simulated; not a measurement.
{"formula": "BaGa4Se7", "space_group": "Pmn2_1", "property": "relaxed structure and formation energy", "method": {"name": "r²SCAN+rVV10", "program": "dft"}, "notes": ["A learned potential took the relaxation's first steps, and DFT finished it. No distortion of lower symmetry was looked for, except any that an order of spins or orbitals brings, so the crystal may be unstable against one.", "The hull is built from a list of measured and predicted phases of these elements, in the same method. Most of those were relaxed by a learned potential and then loosely by DFT, which in a few left the potential's cell as it was.", "A label such as Ga1 counts that element's sites, in the structure's order.", "The formation energy is relative to bcc Ba, α-Ga and trigonal Se.", "The gap in r²SCAN+rVV10 is typically 20 to 30% too narrow, by our tests."], "structure": {"cell": {"a": 15.383, "b": 6.51, "c": 6.217}, "sites": [["Ba", "2a", 0, 0.157, 0], ["Ga", "4b", 0.1204, 0.6698, 0.3649], ["Ga", "4b", 0.2487, 0.1849, 0.3816], ["Se", "2a", 0, 0.8686, 0.4893], ["Se", "4b", 0.1119, 0.321, 0.4799], ["Se", "4b", 0.1127, 0.6895, 0.9804], ["Se", "4b", 0.2423, 0.1775, 0.9857]], "relaxed_in": "r²SCAN+rVV10", "before_relaxation": {"source": "a calculated one from the Alexandria database", "space_group": "Pmn2_1", "cell": {"a": 15.697, "b": 6.638, "c": 6.373}, "sites": [["Ba", "2a", 0, 0.1422, 0], ["Ga", "4b", 0.1207, 0.6677, 0.3402], ["Ga", "4b", 0.2486, 0.1813, 0.3578], ["Se", "2a", 0, 0.8614, 0.4684], ["Se", "4b", 0.1118, 0.3182, 0.4495], ["Se", "4b", 0.1136, 0.6961, 0.96], ["Se", "4b", 0.244, 0.1783, 0.9645]]}}, "values": {"formation_energy_eV_per_atom": -1.03, "energy_above_hull_meV_per_atom": 3, "cohesive_energy_eV_per_atom": 3.8, "band_gap_eV": 2.19, "gap_is_direct": true, "least_direct_gap_eV": 2.19, "density_g_per_cm3": 5.17, "volume_Å3_per_atom": 25.94, "magnetic_order": "none", "dimensions_of_bonding": 3, "is_polar": true, "nearest_neighbours_Å": {"Ga–Se": 2.36, "Ba–Se": 3.5}, "neighbours": {"Ba": "12 Se at 3.50 to 3.88 Å [BaSe₁₂ anticuboctahedron]", "Ga1 and Ga2": "4 Se at 2.36 to 2.46 Å [GaSe₄ tetrahedron, angles 102 to 127°]", "Se1, Se2 and Se3": "2 Ga at 2.36 to 2.40 Å (102 to 103° apart) and 2 Ba at 3.50 to 3.88 Å", "Se4": "3 Ga (2 at 2.45 and 1 at 2.46 Å) and 1 Ba at 3.73 Å"}, "shortest_distances_of_other_pairs_Å": {"Ga–Ga": 3.71}, "lowest_mixture_of_other_formulas": [{"formula": "BaGa2Se4", "space_group": "Cccm", "share_of_atoms": 0.583, "formation_energy_eV_per_atom": -1.274, "structure_is_from": "the Materials Project"}, {"formula": "Ga2Se3", "space_group": "Cc", "share_of_atoms": 0.417, "formation_energy_eV_per_atom": -0.694, "structure_is_from": "the Materials Project"}], "energy_above_that_mixture_meV_per_atom": 3}, "measured": ["Measured on BaGa4Se7 (Pc): band gap 2.64 eV.", "Measured on BaGa4Se7 (Pc): band gap 2.91 eV (80 K).", "Measured on BaGa4Se7 (Pc): volume 26.01 Å³/atom (93 K, diffraction)."], "notes_on_the_results": {"notes": ["Through its 12 Se, Ba shares faces with 2 Ba, edges with 2 Ba and 8 Ga, and corners with 10 Ga. Through its 4 Se, Ga1 shares edges with 2 Ba, and corners with 3 Ba and 5 Ga (Ga–Se–Ga 102 to 105°). Through its 4 Se, Ga2 shares edges with 2 Ba, and corners with 2 Ba and 6 Ga (Ga–Se–Ga 103 to 106°).", "Another structure of this formula, a measured one (COD 4316718) in space group Pc, lies 1 meV per atom below the crystal, which counts as a tie, and has nearly the same volume.", "No moments survive from a start with parallel spins.", "The band gap is direct, at Γ."], "on_the_method": {"known_error": "On compounds with a large volume per atom in our tests, it missed measured formation enthalpies by 0.06 eV per atom and volumes by 1.7% on average. Its competing phases and elements may have used any of our builds. Put on one zero, their energies agreed within 0.13 meV per atom in nine of ten, but about one magnetic run in fifty ended in another state."}}, "run_times": {"relaxation_and_ground_state": ["The learned potential PET-MAD, first guess at the structure, which DFT may not use (24 atoms): 18 s on 4 vCPUs (AMD EPYC).", "r²SCAN+rVV10 single point, 2 runs (24 atoms): 13 s (60 k-points) and 27 s (18 k-points, spin-polarised) on 16 vCPUs.", "r²SCAN+rVV10 relaxation (24 atoms, 18 k-points, 6 steps): 36 s on 16 vCPUs (Intel Xeon).", "r²SCAN+rVV10 single point with band energies, 2 runs (24 atoms, 18 k-points): 18 s (bands at 7 k-points) and 19 s (bands at 36 k-points) on 16 vCPUs.", "r²SCAN+rVV10 single point with band energies (24 atoms, 18 k-points, bands at 4 k-points): 62 s on 4 vCPUs (Intel Xeon).", "Together these used 35 vCPU-minutes."]}}